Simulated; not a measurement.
{"material": "amorphous SiO₂/largely crystalline HfO₂ with an oxide layer of 75% W and 25% Na", "family": "dipole layers between amorphous silica and largely crystalline hafnia", "design": {"dopant": "W", "codopant": "Na", "share": 25}, "added_cations_1e14_per_cm2": {"Na": 1.81, "W": 5.44}, "method": "Learned potentials made this structure. NEP89 quenched the two films, and PET-MAD relaxed them, and then, with every mass set to 25 u, melted the middle of the stack at 5000 K, held it at 3200 K for 4.5 ps, cooled it to 1400 K in 9 ps and then to 100 K, and relaxed it. r²SCAN at 500 eV (PAW, Γ point, dipole correction) then relaxed it for up to 12 steps, towards 0.12 eV/Å. Atoms tagged 0 stayed where the potentials put them, and those tagged 2 moved as one body. The undoped stacks' and crystalline oxides' values were calculated beforehand in the DFT code, with the same PAW files. A threshold shift is the vacuum step of a blank, which is the same stack with a layer of HfO₂, less this stack's.", "check_against_measurements": "This method missed its check: for six elements, differences between mean shifts were 0.32 V off, where 0.25 was allowed and predicting no change gives 0.44. That supports a large change's direction, and not its size. The other quantities are unchecked. No measured shift was compared for Na. No measured shift was compared for W.", "limits": "There is no silicon channel, gate metal or fixed charge, and the layer was put at the interface by hand. The potentials have no explicit long-range electrostatics. PET-MAD's energies favour large dipoles more than r²SCAN's do, so it probably exaggerates differences between layers. The slab's free faces can set its gap. The melt's height is fixed by an assumed volume for each oxide, which the added thickness mostly repeats.", "note": "This is one small glass. Its step scatters from glass to glass by 0.6 to 1.2 V, depending on the layer, so only the mean of many is a prediction. A state's shares are as the DFT code divides it among the atoms, and another division would give other shares.", "zero_of_the_shifts": "The blank only adds HfO₂ to HfO₂, which should shift nothing, yet its vacuum step lies 0.26 ± 0.05 V from that of the stack with no layer, for an unknown cause. So the zero of these shifts is unsure by about that much, and those from the blank were mostly more negative than the measured ones.", "threshold_shift_of_all_cells_V": {"mean": -0.614, "standard_error": 0.08, "cells": 126, "mean_from_the_stack_with_no_layer": -0.355}, "r2SCAN": {"vacuum_step_hafnia_less_silica_eV": -0.464, "slab_gap_eV": 2.763, "highest_filled_state_shares": {"O": 0.95, "Si": 0.0, "Hf": 0.05, "Na": 0.0, "W": 0.0}, "lowest_empty_state_shares": {"O": 0.37, "Si": 0.0, "Hf": 0.05, "Na": 0.0, "W": 0.58}, "threshold_shift_V": -1.397, "largest_force_left_eV_per_angstrom": 0.079, "dopants": {"Na": {"effective_coordination_number": 4.14, "oxygen_bond_angstrom": 2.438, "share_of_its_oxygens_on_Si": 0.11, "share_of_its_oxygens_on_Hf": 0.44}, "W": {"effective_coordination_number": 4.56, "oxygen_bond_angstrom": 1.852, "share_of_its_oxygens_on_Si": 0.07, "share_of_its_oxygens_on_Hf": 0.63}}, "Si_O_Si_bridges": 47, "oxygens_on_one_Si": 2, "O_O_bonds": 0}, "structure_from_the_learned_potentials": {"cell_angstrom": [10.5, 10.5, 30.0], "elements": "O O O O Si O Si O O O O O Si O O Si Si Si O Si Si O O O Si O Si O O Si O O O Si O O O O O Si Si O O Si O O O O O Si Si O O O O O O Si Si O Si O O O Si Si O O Si O O Si O Hf Hf O O O O O O O O O O O O Hf O O Hf Hf O O O Hf Hf O O Hf O Hf Hf O Hf Hf Hf Hf O O Hf O Hf O O O O O O O O O O Hf O O O O Hf Hf Hf Hf O O O O Hf O Hf O O Hf O O Na O O O Na O O O O O O O W O W W O O O O O W W W O O O", "tags": "010011110010000101000110111100010010000011101100100010111111000110101101212112222211122112221222111211121121112222121111211121222112122222212111111111111111111111111111111", "positions_angstrom": [[7.958, 3.794, 7.616], [5.915, 8.402, 10.007], [5.118, 6.359, 5.316], [9.864, 5.05, 6.065], [2.944, 9.584, 9.593], [0.969, 2.799, 9.85], [3.496, 4.175, 10.876], [7.165, 9.585, 11.83], [9.252, 0.925, 7.767], [0.346, 1.408, 5.634], [4.973, 4.16, 11.518], [6.62, 9.999, 7.63], [1.799, 3.466, 8.578], [5.679, 4.941, 7.404], [5.818, 0.955, 5.457], [10.432, 7.608, 12.051], [1.825, 1.175, 6.312], [6.976, 8.091, 11.157], [1.164, 7.209, 6.522], [4.845, 2.131, 6.007], [5.746, 4.946, 5.772], [6.574, 3.59, 9.676], [6.538, 1.967, 11.751], [1.703, 10.051, 6.317], [1.781, 1.826, 10.912], [3.842, 7.349, 13.057], [7.799, 5.943, 12.835], [7.524, 4.536, 12.032], [5.318, 7.782, 7.645], [0.31, 5.913, 7.096], [3.46, 8.271, 5.971], [2.786, 2.896, 11.615], [8.858, 8.914, 8.796], [5.643, 9.071, 8.579], [1.387, 7.146, 12.538], [2.117, 8.838, 8.396], [7.311, 4.863, 5.307], [4.976, 3.59, 5.255], [1.847, 2.175, 7.6], [2.095, 8.552, 6.797], [9.338, 7.493, 9.362], [10.271, 9.198, 12.471], [7.696, 0.63, 9.84], [9.296, 1.217, 6.138], [9.29, 6.632, 12.652], [3.242, 3.886, 9.27], [4.357, 10.012, 8.897], [9.771, 6.56, 8.122], [8.068, 7.164, 10.322], [6.4, 3.652, 8.088], [5.002, 7.804, 6.045], [8.697, 2.614, 5.561], [0.054, 7.547, 10.426], [8.28, 0.032, 5.588], [10.196, 0.068, 10.147], [8.854, 0.932, 12.255], [3.009, 8.454, 10.792], [8.982, 0.015, 9.055], [7.468, 0.666, 11.453], [2.988, 5.71, 11.105], [6.719, 10.214, 5.992], [3.318, 1.574, 5.734], [5.481, 2.404, 7.517], [0.93, 1.142, 12.133], [10.19, 0.173, 11.769], [8.514, 4.124, 6.119], [2.436, 0.522, 10.161], [6.064, 8.851, 5.368], [6.446, 3.55, 11.285], [6.685, 7.066, 12.375], [1.253, 4.799, 7.829], [2.826, 7.17, 11.779], [6.336, 2.432, 22.921], [9.742, 9.498, 20.336], [7.801, 2.43, 24.314], [2.848, 0.589, 20.329], [2.295, 4.21, 20.889], [1.083, 5.933, 22.924], [1.084, 9.437, 22.921], [1.086, 2.436, 22.931], [9.059, 9.446, 22.723], [3.847, 7.686, 24.68], [2.132, 5.793, 18.868], [0.708, 1.16, 17.016], [8.891, 9.726, 15.468], [6.654, 4.178, 24.743], [3.81, 9.447, 22.724], [2.005, 0.545, 18.432], [10.419, 0.748, 21.081], [3.846, 4.184, 24.69], [5.223, 7.681, 23.214], [7.806, 5.929, 24.312], [4.969, 4.225, 21.065], [1.409, 7.685, 24.733], [9.062, 2.433, 22.731], [5.217, 0.683, 23.213], [8.91, 2.266, 20.584], [3.224, 6.928, 17.125], [2.093, 8.443, 15.004], [10.468, 0.686, 23.216], [5.225, 0.382, 21.185], [6.141, 4.404, 19.235], [5.203, 7.8, 17.703], [6.659, 7.68, 24.739], [3.606, 5.792, 20.502], [6.663, 9.47, 20.718], [7.806, 9.434, 24.31], [3.544, 2.61, 20.476], [9.854, 2.796, 18.854], [2.608, 7.631, 20.413], [2.556, 5.933, 24.31], [6.333, 9.432, 22.924], [2.554, 2.434, 24.318], [9.093, 4.184, 24.687], [3.986, 4.233, 18.82], [1.402, 0.683, 24.742], [9.99, 4.169, 21.07], [5.208, 7.932, 21.223], [8.097, 8.145, 20.277], [6.417, 3.388, 17.439], [9.093, 0.682, 24.688], [10.21, 5.91, 19.113], [7.553, 5.723, 19.342], [8.985, 6.222, 20.593], [6.65, 0.683, 24.739], [10.378, 2.622, 14.975], [3.844, 0.686, 24.686], [1.405, 4.187, 24.745], [10.471, 7.686, 23.211], [0.749, 4.193, 19.43], [3.782, 9.329, 20.544], [10.47, 4.182, 23.219], [9.127, 9.83, 18.248], [9.06, 5.935, 22.727], [9.098, 7.687, 24.68], [3.813, 5.93, 22.727], [2.555, 9.437, 24.308], [3.811, 2.438, 22.732], [5.218, 4.179, 23.218], [10.365, 7.72, 21.143], [6.334, 5.928, 22.928], [2.936, 4.741, 17.079], [5.435, 9.288, 19.134], [3.07, 5.567, 15.142], [8.93, 6.764, 17.414], [8.031, 0.376, 20.388], [3.586, 0.783, 17.196], [0.617, 7.646, 17.246], [0.573, 10.207, 14.954], [4.841, 8.141, 15.613], [7.664, 5.707, 14.435], [1.029, 4.016, 17.17], [6.082, 5.881, 16.708], [5.024, 1.957, 19.051], [2.04, 2.472, 19.064], [3.187, 9.026, 18.288], [3.422, 7.348, 14.882], [0.977, 9.327, 19.181], [1.852, 7.669, 18.449], [8.022, 10.169, 16.889], [8.612, 1.553, 16.812], [6.264, 0.692, 16.643], [8.773, 4.248, 16.512], [4.032, 3.167, 16.375], [7.254, 3.16, 20.266], [7.074, 4.583, 15.869], [5.041, 1.9, 17.267], [10.102, 2.65, 16.661], [7.03, 8.625, 17.142], [6.339, 3.425, 14.844], [5.006, 6.437, 19.142]]}, "structure_after_r2SCAN": {"cell_angstrom": [10.5, 10.5, 30.0], "elements": "O O O O Si O Si O O O O O Si O O Si Si Si O Si Si O O O Si O Si O O Si O O O Si O O O O O Si Si O O Si O O O O O Si Si O O O O O O Si Si O Si O O O Si Si O O Si O O Si O Hf Hf O O O O O O O O O O O O Hf O O Hf Hf O O O Hf Hf O O Hf O Hf Hf O Hf Hf Hf Hf O O Hf O Hf O O O O O O O O O O Hf O O O O Hf Hf Hf Hf O O O O Hf O Hf O O Hf O O Na O O O Na O O O O O O O W O W W O O O O O W W W O O O", "tags": "010011110010000101000110111100010010000011101100100010111111000110101101212112222211122112221222111211121121112222121111211121222112122222212111111111111111111111111111111", "positions_angstrom": [[7.958, 3.794, 7.616], [5.928, 8.411, 10.006], [5.118, 6.359, 5.316], [9.864, 5.05, 6.065], [2.944, 9.586, 9.592], [0.969, 2.807, 9.847], [3.512, 4.174, 10.852], [7.177, 9.593, 11.822], [9.252, 0.925, 7.767], [0.346, 1.408, 5.634], [4.986, 4.168, 11.498], [6.62, 9.999, 7.63], [1.799, 3.466, 8.578], [5.679, 4.941, 7.404], [5.818, 0.955, 5.457], [10.47, 7.605, 12.029], [1.825, 1.175, 6.312], [6.987, 8.095, 11.161], [1.164, 7.209, 6.522], [4.845, 2.131, 6.007], [5.746, 4.946, 5.772], [6.576, 3.581, 9.669], [6.555, 1.975, 11.748], [1.703, 10.051, 6.317], [1.793, 1.831, 10.901], [3.911, 7.302, 12.969], [7.84, 5.944, 12.82], [7.549, 4.55, 11.992], [5.318, 7.782, 7.645], [0.31, 5.913, 7.096], [3.46, 8.271, 5.971], [2.804, 2.897, 11.594], [8.858, 8.914, 8.796], [5.643, 9.071, 8.579], [1.421, 7.127, 12.501], [2.117, 8.838, 8.396], [7.311, 4.863, 5.307], [4.976, 3.59, 5.255], [1.847, 2.175, 7.6], [2.095, 8.552, 6.797], [9.341, 7.494, 9.361], [10.309, 9.194, 12.441], [7.708, 0.633, 9.84], [9.296, 1.217, 6.138], [9.328, 6.625, 12.612], [3.254, 3.863, 9.246], [4.357, 10.012, 8.897], [9.771, 6.56, 8.122], [8.07, 7.164, 10.311], [6.4, 3.652, 8.088], [5.002, 7.804, 6.045], [8.697, 2.614, 5.561], [0.07, 7.551, 10.402], [8.28, 0.032, 5.588], [10.209, 0.072, 10.133], [8.876, 0.93, 12.241], [3.016, 8.458, 10.775], [8.987, 0.014, 9.057], [7.483, 0.674, 11.455], [2.987, 5.704, 11.03], [6.719, 10.214, 5.992], [3.318, 1.574, 5.734], [5.481, 2.404, 7.517], [0.949, 1.143, 12.116], [10.21, 0.172, 11.756], [8.514, 4.124, 6.119], [2.438, 0.53, 10.138], [6.064, 8.851, 5.368], [6.46, 3.556, 11.282], [6.724, 7.07, 12.378], [1.253, 4.799, 7.829], [2.855, 7.152, 11.74], [6.488, 2.402, 22.742], [9.828, 9.46, 20.193], [7.953, 2.4, 24.134], [2.965, 0.493, 20.164], [2.477, 4.127, 20.715], [1.235, 5.903, 22.745], [1.235, 9.407, 22.741], [1.238, 2.406, 22.751], [9.211, 9.416, 22.544], [3.999, 7.656, 24.5], [2.375, 5.632, 18.645], [0.806, 1.08, 16.923], [9.009, 9.612, 15.316], [6.805, 4.148, 24.564], [3.962, 9.417, 22.545], [2.099, 0.422, 18.3], [10.563, 0.71, 20.876], [3.997, 4.154, 24.511], [5.375, 7.651, 23.035], [7.957, 5.9, 24.133], [5.155, 4.182, 20.879], [1.56, 7.655, 24.553], [9.213, 2.404, 22.552], [5.369, 0.653, 23.034], [9.047, 2.233, 20.414], [3.331, 6.852, 16.955], [2.178, 8.401, 14.89], [10.619, 0.656, 23.036], [5.335, 0.359, 21.008], [6.329, 4.39, 19.026], [5.282, 7.743, 17.564], [6.81, 7.651, 24.56], [3.777, 5.707, 20.34], [6.753, 9.454, 20.524], [7.958, 9.404, 24.13], [3.739, 2.507, 20.292], [10.005, 2.768, 18.684], [2.715, 7.493, 20.275], [2.707, 5.903, 24.13], [6.484, 9.402, 22.745], [2.706, 2.404, 24.139], [9.245, 4.155, 24.508], [4.207, 4.102, 18.624], [1.553, 0.653, 24.563], [10.149, 4.176, 20.85], [5.332, 7.897, 21.045], [8.19, 8.083, 20.178], [6.55, 3.251, 17.278], [9.244, 0.652, 24.509], [10.613, 6.11, 19.01], [7.87, 5.63, 19.047], [9.188, 6.208, 20.41], [6.802, 0.653, 24.559], [10.516, 2.503, 14.855], [3.995, 0.656, 24.507], [1.557, 4.157, 24.565], [10.622, 7.656, 23.032], [0.962, 4.119, 19.257], [3.858, 9.209, 20.386], [10.621, 4.152, 23.039], [9.172, 9.747, 18.106], [9.212, 5.906, 22.548], [9.249, 7.657, 24.501], [3.965, 5.901, 22.548], [2.706, 9.408, 24.129], [3.962, 2.408, 22.553], [5.369, 4.149, 23.039], [10.491, 7.715, 20.994], [6.486, 5.899, 22.748], [3.108, 4.618, 16.874], [5.507, 9.241, 18.954], [3.142, 5.486, 14.979], [9.117, 6.616, 17.176], [8.141, 0.358, 20.239], [3.687, 0.648, 17.063], [0.765, 7.545, 16.966], [0.706, 10.195, 14.903], [4.933, 8.098, 15.482], [7.741, 5.682, 14.406], [1.173, 3.934, 17.009], [6.069, 5.699, 16.554], [5.182, 1.797, 18.869], [2.205, 2.392, 18.906], [3.217, 8.886, 18.187], [3.495, 7.29, 14.808], [1.017, 9.19, 18.998], [1.857, 7.492, 18.296], [8.107, 10.066, 16.714], [8.724, 1.456, 16.667], [6.371, 0.583, 16.424], [8.886, 4.155, 16.363], [4.162, 3.023, 16.171], [7.41, 3.138, 20.075], [7.152, 4.441, 15.753], [5.14, 1.761, 17.095], [10.202, 2.567, 16.536], [7.116, 8.523, 16.969], [6.486, 3.328, 14.637], [5.212, 6.364, 18.999]]}, "run_times": ["melt and quench of 2 cells with the learned potential PET-MAD, 64 runs (171 atoms): 2,325 to 6,696 s each on 4 vCPUs (AMD EPYC, Intel Xeon).", "r²SCAN relaxation, 127 runs (171 atoms): 141 to 1,203 s each on 16 vCPUs (AMD EPYC, Intel Xeon).", "HSE06 single point, 4 runs (171 atoms): 728 to 1,085 s each on 16 vCPUs (AMD EPYC, Intel Xeon)."]}